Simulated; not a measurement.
{"formula": "SiC", "space_group": "F-43m", "property": "point defect", "of": {"defect": "Cr on Si's site"}, "method": {"name": "HSE06 supercell at one k-point, with the atoms relaxed from where r²SCAN left them after a search in PBEsol, and corrected for its size, with r²SCAN's changes of energy in a larger supercell of 144 atoms", "program": "VASP 6.6.1, with our DFT code for the band gap and the permittivities, and pydefect 0.10.1 for the correction", "known_error": "Twelve levels of V to Ni in five semiconductors, none an oxide or halide, lay 0.2 eV too near the valence band on average and up to 0.75; those tests had no larger supercell and no relaxation in the hybrid. This method failed a later check on 3d metals on a host atom's site, though it would have passed without the cases in Ge. It missed 10 of 29 measured levels, and we allowed at most a fifth. With each missed one put at a band edge, it was off by 22% of the gap on average, and a guess of mid-gap by 22%. That leaves out 16 more, which it hadn't settled or hadn't been run for. Of the 14 in hosts other than Ge it missed 1, and was off by 9%, against that guess's 22%."}, "notes": ["VASP then relaxed the perfect cell and eight of the defect's structures in HSE06, on the same lattice. The perfect cell's atoms hardly moved. The valence-band top is the perfect cell's highest level, moved by r²SCAN's step from its k-point to the true top, and the gap of 2.2 eV is HSE06's by our DFT code.", "Where Cr has a partly filled d or f shell, its levels are less sure, since its starting structures and spins come from semilocal functionals, and a hybrid too can misplace such a shell.", "Only the nearest neighbours are listed, so longer bonds may be left out.", "The remaining notes are on the crystal's structure and ground state.", "The gap in r²SCAN is typically 20 to 30% too narrow, by our tests."], "caution": "Some of these results are doubtful; see the notes after them.", "values": {"host_band_gap_eV": 2.23, "stable_charges": [1, 0], "transition_levels": [{"charges": "+1/0", "above_valence_band_eV": 0.18, "below_conduction_band_eV": 2.05}], "capture_of_a_carrier": {"charge_before": 1, "captures": "electron", "zero_phonon_line_eV": 2.05, "relaxation_energy_eV": 0.33, "mean_phonon_energy_meV": 94, "huang_rhys_factor": 3.5, "classical_barrier_to_nonradiative_capture_eV": 2.28, "emission_peak_if_radiative_eV": 1.73, "emission_width_at_300_K_eV": 0.42}}, "measured": ["Measured on SiC (4H, P63mc): defect level below the conduction band 0.74 eV (for Cr, donor, deeper level).", "Measured on SiC (4H, P63mc): defect level below the conduction band 0.15 eV (for Cr, donor).", "Measured on SiC (6H, P63mc): defect level below the conduction band 0.54 eV (for Cr, donor).", "Measured on SiC (4H, P63mc): defect level below the conduction band 0.74 eV (for Cr, donor)."], "structure": {"cell": {"a": 4.356}, "sites": [["Si", "4a", 0, 0, 0], ["C", "4c", 0.25, 0.25, 0.25]], "relaxed_in": "r²SCAN", "starting_structure": "a measured one from the Crystallography Open Database"}, "ground_state": {"method": "r²SCAN", "program": "our DFT code", "energy_above_hull_meV_per_atom": 0, "magnetic_order": "none"}, "notes_on_the_results": {"notes": ["Charges from +2 to −4 were calculated, in a supercell of 72 atoms whose images lie 9.7 Å apart. There, at one mean-value k-point, away from Γ, VASP relaxed 34 defect structures with PBEsol, and then, with r²SCAN, the best at each charge that the defect held. A relaxation stops, often at its first step in the second functional, once it is predicted to gain under 4 meV more in the first or 8 meV in the second, and that gain is counted. One that runs out of steps may have up to 50 meV left. The size correction (after Kumagai and Oba) uses a static permittivity of 9.8.", "With r²SCAN, VASP also relaxed the states that are stable or nearly so in a larger supercell, of 144 atoms whose images lie 12.7 Å apart, and corrected them likewise. That changed their energies by −0.17 eV at +2, −0.06 eV at +1 and 0.00 eV at 0. HSE06 wasn't run in that cell, and its energies at those charges are given the same changes. A still larger cell might move a level by up to as much again, either way.", "As the Fermi level rises through the gap, the defect's charge goes from +1 to 0. (+1/0) lies 0.18 eV above the valence-band top and 2.05 eV below the conduction-band bottom. No negative state was found to be stable in the gap (though the crossing (0/−1) lies only 0.23 eV inside the conduction band).", "Counting from the valence-band top, the study from r²SCAN's energies, in the same gap, has (+2/+1) at 0.15 eV; (+1/0) at 0.59 eV.", "At a charge of +1, with one unpaired electron and 80% of the atoms' spin on one Cr, it has 4 C at 1.89 Å, where Si had 4 C at 1.89 Å. At a charge of 0, with two unpaired electrons and 85% of the atoms' spin on one Cr, it has 4 C at 1.95 Å, where Si had 4 C at 1.89 Å.", "The defect's own relaxation in HSE06 gained 0.01 eV at +2, 0.00 eV at +1, 0.00 eV at 0, 0.02 eV at −1, 0.03 eV at −2, 0.03 eV at −3 and 0.07 eV at −4.", "At a charge of +1 the defect can capture an electron from the conduction-band bottom, which frees 2.05 eV. The atoms then move, by 0.6 amu^½ Å in mass-weighted distance, and give 0.33 eV to phonons, so the emission peaks at 1.73 eV. Of that relaxation, 0.11 eV is the correction for the cell's size, mostly for the ions' polarisation beyond it. The motion and its forces are only those within the cell. By the forces that set off that motion, the phonons' mean energy is 94 meV, and so the Huang–Rhys factor is 3.5. That makes the band 0.41 eV wide at half its height in the cold, and 0.42 eV at 300 K. The two states' parabolas cross 2.3 eV up, which is the classical barrier to capture without light. Any error in HSE06's gap passes into these energies. Stiff modes rule the phonons' mean energy, so the Huang–Rhys factor is a lower bound. This isn't the light of a transition within Cr's own d or f shells, which wasn't calculated. In our one test, HSE06 put the emission of C in GaN 0.6 eV too low.", "The functionals r²SCAN, HSE06 and DD-RSH-CAM disagree on whether this defect can turn positive (a donor level) or negative (an acceptor level): in r²SCAN it is stable at a charge of +2, +1 and 0; in HSE06 at +1 and 0; in DD-RSH-CAM at 0 and −1. A level counts here however deep it is, and needn't dope the crystal. The one level that can be compared is (+1/0): r²SCAN and HSE06 put it 26% and 8% of the way up their gaps, and differ by 18% of the gap. These results aren't independent: each hybrid starts from r²SCAN's structures and spins and tries no other charge, and r²SCAN takes HSE06's band edges.", "Across a series of dopants on Si's site in this crystal, r²SCAN, HSE06 and DD-RSH-CAM mostly agree on the trend of the levels that all three give as values. Among 16 dopants, 63 pairs of those levels have the same charges and lie at least 5% of the gap apart in some functional, and all three put 58 of these pairs in the same order. That leaves out any level that one of them doesn't settle, on which they may agree less. On whether a dopant can turn positive, negative, both or neither anywhere in the gap, they agree for 14 of the 20 whose stable charges all three give."]}, "run_times": {"this_property": ["Our DFT code, r²SCAN single point (2 atoms, 432 k-points): 3 s on 4 vCPUs (AMD EPYC).", "Our DFT code, HSE06 single point with band energies (2 atoms, 432 k-points, bands at 1 k-point): 4 s on 16 vCPUs (AMD EPYC).", "Our DFT code, r²SCAN single point with band energies (2 atoms, 10×10×10 k-mesh, bands at 4 k-points): 3 s on 4 vCPUs (AMD EPYC).", "Our DFT code, r²SCAN DFPT Γ-point phonons, permittivity and Born charges with their ground state (2 atoms, 432 k-points, further k-points of its own for the field's response): 5 s on 4 vCPUs (AMD EPYC).", "pydefect, finite-size charge corrections, 45 runs: 2 to 3 s each on 4 vCPUs, summing to 1.7 min.", "Its runs, timed or not, include those on the perfect crystal, and the semilocal search for the defect's structures."]}}